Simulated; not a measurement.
{"defect": "a vacancy of O", "passivant": "H", "place": "0.5 Å into the amorphous Al₂O₃ from interface 1, ZnO(11-20) under amorphous Al₂O₃", "stack": "amorphous Al₂O₃ on ZnO(11-20)", "series": ["the passivants of one O vacancy (at O188, a vacancy of O) in a stack of amorphous Al₂O₃ on ZnO(11-20), by the passivant"], "model": "The clean cell has 253 atoms and is 11.2 × 10.4 Å in the plane. It repeats 13 Å of ZnO and 12 Å of amorphous Al₂O₃, with no vacuum. The periodic stack has 13 Å of ZnO(11-20), at its own lattice, and 12 Å of amorphous Al₂O₃, with two abrupt interfaces and no hydrogen. The glass was melted and quenched between the crystal's faces, with springs to keep the crystal whole, on the learned potential NEP89, and then annealed on the learned potential PET-MAD, while a restraint kept the layers from polarising along the normal. This one was chosen from 8 that r²SCAN relaxed, by their energies, gaps, built-in fields and odd coordinations. r²SCAN aged it by keeping whichever of 210 local disturbances lowered it without ordering the glass further, and relaxed its atoms and its period. One that lowered it by 0.3 eV, at rough settings, wasn't kept. It is one model of many possible local structures. The disorder of so small a cell leaves a built-in field of about 0.7 V/nm in the film, in HSE06, which shifts its levels with depth.", "method": "Plane-wave PAW DFT in our DFT code, with waves that fade out about a cutoff of 510 eV and end at 561, the one k-point (¼, ¼, ¼) and 0.01 eV of Gaussian smearing. The meta-GGA r²SCAN and the screened hybrid HSE06 each relaxed all the atoms, at a fixed lattice. The learned potential PET-MAD, which knows no charge, relaxed 56 starts of the bare defect and 86 with the passivant, and proposed their forms. Rough neutral single points, and then the relaxed states' orbitals, suggested which charges could be stable with the Fermi level between about 0.0 and 4.1 eV on HSE06's scale below. No charge past ±4 was tried, nor past ±2 in a cell that differs from the clean one only by an O atom or an added H. r²SCAN relaxed the likeliest forms, and any that were built by rule, with the charge +2, +1 or 0 when bare and +3, +2, +1 or 0 with the passivant. In each charge that the bare defect or the passivated one held, it also relaxed any new form among the lowest two that another learned potential found from those forms and 32 or more distortions. For the bare and the passivated defect that search had two rounds, whose starts and forms are counted together, repeats included. The second had more and other distortions, and handed up to twice as many forms to r²SCAN. HSE06 relaxed the lowest of them, and further starts. Each charge's lowest state was then solved again with a free spin and a search for lower electronic states. A charge counts only if it stays at the defect, and its periodic images are removed by this study's own solution of Komsa and Pasquarello's model for layered dielectrics. The single points are only of the charges that HSE06 holds. So small a cell can't show a shallow level. A layer's band edges are calculated apart, in the same functional on a k-mesh, and lined up by the potential at its inner atoms. They are the bulk material's, and lack a thin layer's confinement, though a monolayer's are those of the lone sheet. A crystal's have r²SCAN's shift from spin–orbit coupling, which nothing else has, and a glass's lie in the tails of its bands. No energy has vibrations or temperature.", "known_errors": "Against 10 measured activation energies of H₂'s reaction with dangling bonds and of the H's loss, with zero-point terms, HSE06 was 0.35 eV off on average (16% of their size). That missed our marks, but beat predicting no change between like cases. The others' mean misses were: HISS 0.36 eV (17%), r²SCAN 0.39 eV (18%). At the Si and Ge of a channel, its barriers counted from H₂ in the gas were on average 0.33 eV too low (21%), and its energies to free an H atom 0.48 eV too high (18%). Some of the measured barriers count from H₂ dissolved in the oxide, which could move that first error by 0.1 eV (6%) either way. Those are all in Si, SiGe, SiC or SiO₂, and no other material's, passivant's or step's energy was checked. r²SCAN's anharmonic X–H stretches were on average 2.6% from 12 measured ones, some of them on free surfaces. That failed our check, as it did no better between like cases than predicting no change. Against 10 measured levels of dangling bonds at Si and SiC under SiO₂, HSE06 was 0.58 eV off on average (28% of the gap). That failed our check, as it did no better between like cases than predicting no change. On Si its +1/0 levels were on average 0.31 eV too low (28%), and its 0/−1 levels 0.13 eV too high (12%). On SiC those of a C adatom over a second-layer C, which may not be the measured centre, were 2.01 eV too high (62%). Against 46 measured levels of main-group defects in bulk crystals, placed in the middle of such stacks' channels, HSE06 gave a value for 43, and was 0.13 eV off on average (7% of the gap). That missed our marks, but beat predicting no change between like cases. Against 24 measured levels of transition metals placed likewise, HSE06 was 0.18 eV off on average (13% of the gap). That passed our check. Against 9 measured levels in insulators, which are less surely assigned, HSE06 gave a value for 7, and was 0.54 eV off on average (8% of the insulator's calculated gap), mostly too low. That missed our marks, but beat predicting no change between like cases. Against 36 measured valence offsets at insulators, HSE06 was 0.73 eV off on average (36% of their size), mostly too low. That missed our marks, but beat predicting no change between like cases. HSE06's isotropic hyperfine couplings were a median of 22% from 9 measured ones. That missed our marks, but beat predicting no change between like cases. This stack's HSE06 barrier for holes from ZnO into amorphous Al₂O₃, as a mean over its interfaces, is 0.93 eV (85%) under the median of 2 laboratories' measurements. A 4×4 k-mesh moved r²SCAN's formation energies of seven defects by up to 0.03 eV (about 1%) in a stack on Si that is 12 Å wide, and a Si vacancy's by 0.18 eV (about 5%) in one of 11 Å. The search for forms had one round unless the method says two, and it can miss a lower one, above all in a glass. After one round, a harder search put some charge over 0.1 eV lower in r²SCAN in 18 of 70 random defects, by 0.55 eV on average (19% of those formation energies) and up to 1.3. After two, a third round did so in 8 of 50 others, by 0.47 eV on average (23% of those formation energies) and up to 1.0. A state with fewer than two unpaired electrons had our DFT code's light search for lower electronic states, and its standard one lowered none of 180 such states. In 139 defects, VASP's r²SCAN levels on the same structures differed by 0.02 eV on average (0.8% of the first layer's HSE06 gap). In 73 cases drawn at random, a wider search from another seed found a passivated form over 0.1 eV lower in r²SCAN for 21, by up to 3.44 eV (74% of its binding energy). In 69 cases, VASP's r²SCAN binding energy on the same structures differed by 0.03 eV on average (0.5%).", "notes": ["In HSE06's charge +3 the passivant has left the vacancy's neighbours, and bonds only to O195. That charge's energies and levels are those of the open vacancy with the passivant beside it.", "The lone interstitial: In HSE06's charge +1 it brings the new bonds Al132–O230, Al133–O222, Al136–O188, Al143–O246, Al144–O186, Al148–O221, Al150–O224, Al151–O194, Al154–O180, Al155–O206, Al178–O215 and O186–H254. ", "In HSE06 the valence band of amorphous Al₂O₃ reaches into the gap of ZnO, to 0.24 eV, so a level or a Fermi level under that lies in that band.", "At a level outside the gap of ZnO, one of the two charges would in time give its carrier to those bands. It stays at the defect here, since this thin cell's gap is wider or its own atoms hold it.", "Bare: No vacancy was annealed. An ionic glass can close up around an ionised one, so charge +2 may reach lower forms, which would raise its levels. In two bulk cells of amorphous IGZO, anneals gained 0.5 to 0.9 eV, though much of that may have been the glass's own ageing.", "Bare: The defect may have further levels in its own layer's wider gap, since a charge whose orbital lies in the bands of ZnO can't be kept on it here.", "With the passivant: The defect may have further levels in its own layer's wider gap, since a charge whose orbital lies in the bands of ZnO can't be kept on it here.", "With the passivant: In charge +3 it lies 2.9 Å into the amorphous Al₂O₃ from interface 1, ZnO(11-20) under amorphous Al₂O₃."], "conventions": "Edges, levels and orbitals count from each functional's own valence edge of ZnO, where that layer comes nearest to the bare defect, though a lone interstitial inside that layer counts from the edge at its own place. A built-in field makes that edge vary with depth, which moves any energy that changes the charge. A binding energy is what it takes to remove the passivant, and a reaction energy is negative where passivation gives energy off. An energy at an edge or at mid-gap has the Fermi level there in ZnO, and each defect in its lowest held charge. Atoms keep their numbers in the clean stack, added ones follow those, and z runs across the layers. Each near atom is at its periodic image nearest the defect, so a bond may cross the cell's edge. An IAO charge is an atom's charge in our DFT code's intrinsic atomic orbitals.", "band_edges_eV": {"HSE06": {"ZnO": {"valence": 0.0, "conduction": 2.52}, "amorphous Al₂O₃": {"valence": 0.24, "conduction": 5.68}}, "HISS": {"ZnO": {"valence": 0.0, "conduction": 3.44}, "amorphous Al₂O₃": {"valence": 0.16, "conduction": 6.67}}, "TASK": {"ZnO": {"valence": 0.0, "conduction": 2.21}, "amorphous Al₂O₃": {"valence": 0.04, "conduction": 6.15}}, "r²SCAN": {"ZnO": {"valence": 0.0}, "amorphous Al₂O₃": {"valence": 0.13, "conduction": 4.5}}, "G₀W₀ from HSE06, in the bulk crystal, on HSE06's scale, with no like correction to the defect's levels": {"known_error": "G₀W₀'s edges aren't shown to be better than the hybrids'. It has no vertex terms or vibrations, its gap of Si is 1.41 eV, or 26% over the 1.12 measured at room temperature, and a start from r²SCAN made seven crystals' gaps 6 to 15% narrower.", "ZnO": {"valence": -1.18, "conduction": 2.63}}}, "binding_energy_eV": {"against a free H atom": {"at the valence edge": {"HSE06": 4.77, "HISS": 5.22, "r²SCAN": 3.89}, "at mid-gap": {"HSE06": 3.5, "HISS": 3.5, "r²SCAN": 3.27}, "at the conduction edge": {"HSE06": 2.24, "HISS": 2.62, "r²SCAN": 2.65}}}, "effect on the gap of ZnO": {"bare, it has the charge +2 across the gap, as a fixed charge or an ionised donor; with the passivant, it has the charge +3 across the gap, as a fixed charge or an ionised donor, but in charge +3 the passivant has left the vacancy": ["HSE06", "r²SCAN"], "bare, it has the charge +2 across the gap, as a fixed charge or an ionised donor; with the passivant, it has a deep level in the gap, but in charge +3 the passivant has left the vacancy": ["HISS", "TASK"]}, "lowest_held_charges_as_the_Fermi_level_rises_through_that_gap": {"bare": {"HSE06": ["+2"], "HISS": ["+2"], "TASK": ["+2"], "r²SCAN": ["+2"]}, "passivated": {"HSE06": ["+3"], "HISS": ["+3", "+1"], "TASK": ["+3", "+1"], "r²SCAN": ["+3"]}}, "charge_transition_levels_eV": {"bare": {"+2/0": {"HSE06": 3.46, "HISS": 4.14, "TASK": 2.78, "r²SCAN": 2.49}}, "passivated": {"+3/+1": {"HSE06": 2.53, "HISS": 3.02, "TASK": 1.66, "r²SCAN": 1.55}}}, "agreement_of_the_functionals": {"spread_of_the_binding_energy_at_mid-gap": "0.23 eV, or 7% of HSE06's binding energy", "all_give_the_reaction_with_the_elements_one_sign": true}, "bare_at_mid-gap_in_HSE06": [{"charge": "+2", "net_spin_moment_mu_B": 0, "atoms": [{"atom": "Al133", "bonds_angstrom": {"O194": 1.763, "O214": 1.769, "O203": 1.8, "O222": 1.828}, "bond_angles_degrees": [93.2, 97.0, 100.1, 118.3, 122.0, 125.5], "iao_charge": 1.28}, {"atom": "Al135", "bonds_angstrom": {"O195": 1.776, "O227": 1.815, "O184": 1.823, "O114": 1.836}, "bond_angles_degrees": [87.6, 92.9, 93.5, 102.6, 148.2, 148.4], "iao_charge": 1.27, "iao_charge_in_the_clean_stack": 1.22}, {"atom": "Zn58", "bonds_angstrom": {"O105": 1.921, "O196": 1.977, "O229": 1.986, "O222": 2.047}, "bond_angles_degrees": [91.4, 108.2, 112.1, 112.2, 115.2, 115.4], "iao_charge": 1.49, "iao_charge_in_the_clean_stack": 1.49}, {"atom": "Al140", "bonds_angstrom": {"O243": 1.747, "O234": 1.754, "O220": 1.765, "O123": 1.765}, "bond_angles_degrees": [88.2, 97.0, 106.2, 114.5, 115.7, 124.7], "iao_charge": 1.35, "iao_charge_in_the_clean_stack": 1.33}, {"atom": "O215", "bonds_angstrom": {"Al167": 1.82, "Al178": 1.827, "Al148": 1.842}, "bond_angles_degrees": [90.1, 92.6, 136.0], "iao_charge": -0.9, "iao_charge_in_the_clean_stack": -0.91}, {"atom": "Al152", "bonds_angstrom": {"O194": 1.784, "O113": 1.804, "O196": 1.889, "O120": 1.901, "O246": 2.005}, "iao_charge": 1.21, "iao_charge_in_the_clean_stack": 1.2}, {"atom": "O222", "bonds_angstrom": {"Al136": 1.785, "Al133": 1.828, "Zn58": 2.047}, "bond_angles_degrees": [106.6, 112.8, 138.7], "iao_charge": -0.99, "iao_charge_in_the_clean_stack": -0.9}, {"atom": "Al178", "bonds_angstrom": {"O198": 1.74, "O209": 1.749, "O214": 1.793, "O215": 1.827}, "bond_angles_degrees": [88.2, 90.2, 108.0, 117.1, 121.8, 129.4], "iao_charge": 1.37, "iao_charge_in_the_clean_stack": 1.35}], "distances_across_the_defect_angstrom": {"Al133–Zn58": 3.23, "Al135–Zn58": 3.91, "Al133–Al135": 4.01}, "new_bonds_angstrom": {"Zn58–O222": 2.05, "Al133–O222": 1.83, "Al178–O215": 1.83}, "broken_bonds_angstrom": {"Al140–O215": 2.64, "Al152–O222": 2.5, "Al178–O222": 3.12}, "largest_move_of_a_host_atom_angstrom": {"within 5 Å": 1.22, "beyond": 0.41}, "included_correction_for_periodic_images_eV": 0.35}], "passivated_in_HSE06": [{"charge": "+3", "net_spin_moment_mu_B": 0, "atoms": [{"atom": "H254", "bonds_angstrom": {"O195": 0.979}, "iao_charge": 0.39}, {"atom": "Al140", "bonds_angstrom": {"O123": 1.773, "O234": 1.774, "O243": 1.775, "O220": 1.775}, "bond_angles_degrees": [85.2, 94.9, 108.0, 112.4, 119.4, 124.6], "iao_charge": 1.34, "iao_charge_in_the_clean_stack": 1.33}, {"atom": "O215", "bonds_angstrom": {"Al178": 1.828, "Al167": 1.829, "Al148": 1.858}, "bond_angles_degrees": [89.8, 92.8, 133.9], "iao_charge": -0.89, "iao_charge_in_the_clean_stack": -0.91}, {"atom": "Al143", "bonds_angstrom": {"O251": 1.721, "O218": 1.756, "O113": 1.767, "O120": 1.81}, "bond_angles_degrees": [90.9, 99.5, 104.0, 112.8, 116.4, 132.3], "iao_charge": 1.31, "iao_charge_in_the_clean_stack": 1.26}, {"atom": "O195", "bonds_angstrom": {"H254": 0.979, "Al135": 1.867, "Al130": 1.903}, "bond_angles_degrees": [109.8, 113.5, 134.8], "iao_charge": -0.77, "iao_charge_in_the_clean_stack": -0.9}, {"atom": "Al159", "bonds_angstrom": {"O235": 1.752, "O217": 1.816, "O239": 1.855, "O205": 1.902, "O118": 2.06}, "iao_charge": 1.35, "iao_charge_in_the_clean_stack": 1.33}, {"atom": "O185", "bonds_angstrom": {"Al144": 1.789, "Al168": 1.866, "Al170": 2.006}, "bond_angles_degrees": [91.7, 127.0, 137.3], "iao_charge": -0.88, "iao_charge_in_the_clean_stack": -0.91}, {"atom": "Al178", "bonds_angstrom": {"O198": 1.742, "O209": 1.75, "O214": 1.793, "O215": 1.828}, "bond_angles_degrees": [88.5, 90.3, 107.4, 117.4, 121.3, 129.8], "iao_charge": 1.37, "iao_charge_in_the_clean_stack": 1.35}], "new_bonds_angstrom": {"Zn58–O222": 2.12, "Al130–O210": 2.12, "Al133–O222": 1.87, "Al135–O218": 1.98, "Al148–O221": 1.96, "Al170–O185": 2.01, "Al178–O215": 1.83, "O195–H254": 0.98}, "broken_bonds_angstrom": {"Al140–O215": 2.52, "Al143–O195": 2.52, "Al159–O185": 2.7, "Al178–O222": 3.12}, "largest_move_of_a_host_atom_angstrom": {"within 5 Å": 1.1, "beyond": 0.6}, "included_correction_for_periodic_images_eV": 0.86, "near_atoms_angstrom": {"O222": [0.77, 1.65, 0.52], "Al133": [-1.1, 1.64, 0.38], "O114": [-0.65, -2.05, -0.07], "Al135": [1.14, -1.89, 0.44], "O203": [-2.0, 0.89, -0.97], "Zn62": [-2.01, -1.1, -1.2], "O214": [-1.41, 1.02, 2.01], "O184": [2.38, -0.68, 1.01], "Al136": [1.97, 0.89, 1.62], "Zn58": [1.69, 1.64, -1.38], "O227": [1.68, -1.84, -1.29], "H254": [-0.42, -1.97, 2.24], "O105": [0.67, 0.91, -2.82], "Zn54": [0.66, -1.09, -2.87], "O195": [0.49, -2.32, 2.14], "O194": [-1.06, 3.32, -0.14], "Zn52": [-1.19, 1.56, -2.89], "O198": [1.33, 0.54, 3.2], "Al178": [-0.3, 1.14, 3.41], "O243": [-1.96, -1.45, 2.93], "Al148": [-2.76, 0.17, 3.11], "O218": [2.55, -3.18, 0.99], "O120": [0.42, -4.62, 0.1], "O215": [-1.62, 0.56, 4.52], "Al130": [1.28, -2.86, 3.78], "O113": [2.17, 4.28, 1.17], "Al143": [1.55, -4.52, 1.51], "O209": [-0.19, 2.6, 4.37], "O234": [0.29, -1.74, 4.81], "Al140": [-1.45, -1.95, 4.56], "O220": [-1.71, -3.61, 3.96], "O251": [1.28, -4.53, 3.21], "Al167": [-1.37, 2.03, 5.58], "Al170": [-5.27, -2.13, 3.09], "O123": [-2.65, -2.07, 5.85], "O118": [2.84, -1.38, 6.07], "Al144": [-4.39, -1.68, 5.63], "Al168": [3.73, -3.09, 5.58], "O185": [5.24, -2.18, 4.97], "O217": [4.42, 0.53, 7.14], "Al159": [4.43, -1.28, 7.37], "O205": [-4.88, -1.39, 7.29], "O239": [4.1, -3.1, 7.36], "O235": [4.02, -0.83, 9.02]}}, {"charge": "+1", "net_spin_moment_mu_B": 0, "atoms": [{"atom": "H254", "bonds_angstrom": {"Al135": 1.686, "Al133": 1.777}, "bond_angles_degrees": [157.4], "iao_charge": -0.3}, {"atom": "Al140", "bonds_angstrom": {"O243": 1.743, "O234": 1.753, "O220": 1.759, "O123": 1.765}, "bond_angles_degrees": [88.7, 97.7, 105.9, 114.3, 116.0, 124.3], "iao_charge": 1.35, "iao_charge_in_the_clean_stack": 1.33}, {"atom": "O215", "bonds_angstrom": {"Al167": 1.811, "Al148": 1.837, "Al178": 1.84}, "bond_angles_degrees": [90.2, 92.4, 136.6], "iao_charge": -0.9, "iao_charge_in_the_clean_stack": -0.91}, {"atom": "Al178", "bonds_angstrom": {"O198": 1.742, "O209": 1.754, "O214": 1.786, "O215": 1.84}, "bond_angles_degrees": [87.9, 89.2, 107.3, 116.9, 125.7, 127.4], "iao_charge": 1.37, "iao_charge_in_the_clean_stack": 1.35}, {"atom": "O222", "bonds_angstrom": {"Al136": 1.786, "Al133": 1.946, "Al152": 1.947, "Zn58": 2.139}, "bond_angles_degrees": [91.6, 92.6, 97.5, 103.1, 125.7, 135.6], "iao_charge": -0.95, "iao_charge_in_the_clean_stack": -0.9}], "new_bonds_angstrom": {"Zn58–O222": 2.14, "Al133–O222": 1.95, "Al133–H254": 1.78, "Al135–H254": 1.69, "Al178–O215": 1.84}, "broken_bonds_angstrom": {"Al140–O215": 2.68, "Al178–O222": 3.03}, "largest_move_of_a_host_atom_angstrom": {"within 5 Å": 0.82, "beyond": 0.42}, "included_correction_for_periodic_images_eV": 0.06}], "hydrogen's_vibrations_in_r²SCAN": {"charge": "+3", "stretches_with_only_that_bond's_atoms_moving_per_cm": [{"bond": "O195–H254", "length_angstrom": 0.983, "with_H": {"harmonic": 3344, "anharmonic_fundamental": 3040}, "with_D": {"harmonic": 2435, "anharmonic_fundamental": 2275}}], "harmonic_modes_of_its_H_with_all_other_atoms_held_per_cm": [824, 1169, 3247], "their_zero_point_energy_eV": {"H": 0.325, "D": 0.23}}, "higher_forms_with_the_passivant": {"charge +3": {"r²SCAN": [{"eV_higher": 0.59, "net_spin_moment_mu_B": 0, "new_bonds_angstrom": {"Zn58–O222": 2.08, "O114–H254": 0.98, "Al133–O222": 1.85, "Al135–O218": 1.89, "Al148–O221": 1.96, "Al170–O185": 2.01, "Al178–O215": 1.83}, "broken_bonds_angstrom": {"O114–Al135": 2.46, "Al140–O215": 2.53, "Al152–O222": 2.36, "Al159–O185": 2.68, "Al178–O222": 3.12}}, {"eV_higher": 1.06, "net_spin_moment_mu_B": 0, "new_bonds_angstrom": {"Zn58–O222": 2.06, "Al133–O222": 1.78, "Al148–O221": 1.78, "Al170–O185": 2.04, "Al178–O215": 1.81, "O214–H254": 1.0}, "broken_bonds_angstrom": {"Al140–O215": 2.87, "Al148–O214": 2.55, "Al152–O222": 2.76, "Al159–O185": 2.64, "Al178–O222": 3.2}}, {"eV_higher": 1.62, "net_spin_moment_mu_B": 0, "new_bonds_angstrom": {"Zn58–O222": 2.28, "Al133–O222": 1.89, "Al135–O222": 1.97, "Al148–O221": 1.96, "Al170–O185": 2.05, "Al178–O215": 1.81, "O184–H254": 0.98}, "broken_bonds_angstrom": {"Al140–O215": 2.65, "Al152–O222": 3.45, "Al159–O185": 2.63, "Al178–O222": 3.26}}, {"eV_higher": 1.89, "net_spin_moment_mu_B": 0, "new_bonds_angstrom": {"Al133–O222": 1.97, "Al135–O218": 2.1, "Al148–O221": 1.95, "Al170–O185": 2.03, "Al178–O215": 1.82, "O222–H254": 0.97}, "broken_bonds_angstrom": {"Al140–O215": 2.6, "Al152–O222": 2.99, "Al159–O185": 2.67, "Al178–O222": 3.26}}]}, "charge +1": {"r²SCAN": [{"eV_higher": 0.24, "net_spin_moment_mu_B": 0, "new_bonds_angstrom": {"Zn58–H254": 1.73, "Al133–O206": 1.91, "Al135–H254": 1.78}}, {"eV_higher": 0.45, "net_spin_moment_mu_B": 0, "new_bonds_angstrom": {"Al133–O222": 2.22, "Al133–H254": 1.74, "Al135–H254": 1.8}}, {"eV_higher": 2.05, "net_spin_moment_mu_B": 0, "new_bonds_angstrom": {"Zn58–Al133": 2.69, "Al133–O222": 1.92, "Al146–O209": 2.22, "Al148–O221": 2.02, "Al178–O215": 1.81, "O214–H254": 0.99}, "broken_bonds_angstrom": {"Al140–O215": 3.01, "Al152–O222": 2.73, "Al178–O214": 3.01}}, {"eV_higher": 2.65, "net_spin_moment_mu_B": 0, "new_bonds_angstrom": {"Zn58–Al133": 2.67, "Al176–O224": 2.18, "Al178–O215": 1.95, "O184–H254": 1.0}, "broken_bonds_angstrom": {"Al140–O215": 2.84}}]}}, "charges_tried_and_not_held_with_the_passivant": {"r²SCAN": {"+2": "a hole lay in the stack's own filled states, wholly or in part", "0": "an electron lay in the stack's own empty states, wholly or in part"}}, "run_times": ["r²SCAN relaxation in our DFT code, 61 runs (252 to 254 atoms): 73 to 616 s each on 16 vCPUs (AMD EPYC, Intel Xeon, Intel Xeon 6975P-C, Intel Xeon Platinum 8488C).", "search of the defect's forms with the learned potential PET-MAD, 6 runs (252 to 254 atoms): 338 to 1,174 s each on 16 vCPUs (AMD EPYC).", "r²SCAN single point with a search for lower states in our DFT code, 7 runs (252 to 254 atoms): 106 to 296 s each on 16 vCPUs (AMD EPYC, Intel Xeon, Intel Xeon Platinum 8488C).", "r²SCAN rough single points on the proposed forms in our DFT code, 19 runs (252 to 254 atoms): 33 to 278 s each on 16 vCPUs (AMD EPYC, AMD EPYC 9755, Intel Xeon, Intel Xeon 6975P-C).", "relaxations with a learned potential, and not DFT, 11 runs (252 to 254 atoms): 6 to 23 s each on one shared H100.", "HSE06 relaxation in our DFT code, 10 runs (252 to 254 atoms): 276 to 4,778 s each on 16 vCPUs (AMD EPYC, Intel Xeon, Intel Xeon 6975P-C).", "HSE06 single point with a search for lower states in our DFT code (253 atoms): 45 s on one H200.", "HSE06 single point with a search for lower states in our DFT code, 2 runs (252 atoms): 34 s each on one H100.", "HISS single point with a search for lower states in our DFT code, 4 runs (252 to 253 atoms): 619 to 1,075 s each on 32 vCPUs (AMD EPYC, Intel Xeon).", "HISS single point with a search for lower states in our DFT code (253 atoms): 56 s on one H200.", "TASK single point with a search for lower states in our DFT code, 5 runs (252 to 253 atoms): 132 to 392 s each on 16 vCPUs (AMD EPYC, Intel Xeon).", "HSE06 single point with a search for lower states in our DFT code, 4 runs (253 to 254 atoms): 560 to 1,370 s each on 32 vCPUs (AMD EPYC, Intel Xeon).", "r²SCAN displacements of hydrogen in our DFT code (253 atoms): 359 s on 16 vCPUs (AMD EPYC)."]}